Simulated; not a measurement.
{"formula": "Ca2PdGa5", "space_group": "Cmcm", "property": "plasma frequency and Fermi velocity", "method": {"name": "r²SCAN", "program": "The DFT code and BoltzTraP2 26.3.1", "known_error": "In our tests on 28 metals, its plasma frequencies missed the measured ones by 13% in the median and were mostly too high, most of all in the magnets Fe and FeSn, at 1.7 and 2.6 times the measured."}, "notes": ["BoltzTraP2 interpolated the bands from 2024 irreducible k-points. The sums over the Fermi surface are at 300 K, without spin–orbit coupling. The plasma frequency is Drude's, unscreened. All electrons are taken to have one mean free path λ, which isn't calculated. Correlations that make electrons heavier are left out."], "structure": {"cell": {"a": 4.216, "b": 16.659, "c": 9.132}, "sites": [["Ca", "4a", 0, 0, 0], ["Ca", "4c", 0, 0.1962, 0.25], ["Pd", "4c", 0, 0.5561, 0.25], ["Ga", "4c", 0, 0.4078, 0.25], ["Ga", "8f", 0, 0.1902, 0.6082], ["Ga", "8f", 0, 0.3556, 0.5265]], "relaxed_in": "r²SCAN", "starting_structure": "a calculated one from the Alexandria database"}, "values": {"plasma_frequency_eV": 3.34, "rms_fermi_velocity_1e5_m_per_s": 5.54, "resistivity_times_mean_free_path_1e-16_ohm_m2": 26.8, "lowest_plasma_frequency_eV": 2.55, "highest_plasma_frequency_eV": 4.13, "resistivity_times_mean_free_path_along_best_axis_1e-16_ohm_m2": 18.4, "resistivity_times_mean_free_path_along_worst_axis_1e-16_ohm_m2": 42.7}, "ground_state": {"method": "r²SCAN", "program": "dft", "energy_above_hull_meV_per_atom": 75, "magnetic_order": "none"}, "notes_on_the_results": {"notes": ["The plasma frequency is 4.13 eV along a, 3.15 along c and 2.55 along b, with a root mean square of 3.34. On their own k-mesh, these sums have 0.28 states per eV and atom at the Fermi level.", "The resistivity times λ is 18.4 × 10⁻¹⁶ Ω m² along a, 29.3 along c and 42.7 along b, with a harmonic mean of 26.8."]}, "run_times": {"this_property": ["r²SCAN single point with band energies, 10 runs (16 atoms, 160 k-points): from 17 s (bands at 64 k-points) to 67 s (bands at 1,012 k-points) on 16 vCPUs, summing to 6.9 min.", "BoltzTraP2, band interpolation and Boltzmann transport, 5 runs (16 atoms, 8 bands): from 3 s (64 irreducible k-points) to 24 s (2,024 irreducible k-points) on 4 vCPUs (AMD EPYC), summing to 46 s.", "Together these used 1.9 vCPU-hours."]}}